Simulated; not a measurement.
{"formula": "BaSrPdAu", "space_group": "F-43m", "property": "relaxed structure and formation energy", "method": {"name": "r²SCAN", "program": "our DFT code", "known_error": "On alloys and other crystals with few anions or none in our tests, it missed measured formation enthalpies by 0.05 eV per atom and volumes by 1.5% on average. Its competing phases and elements may have used any of our builds. Put on one zero, their energies agreed within 0.13 meV per atom in nine of ten, but about one magnetic run in fifty ended in another state."}, "notes": ["A learned potential took the relaxation's first steps, and DFT finished it. No distortion of lower symmetry was looked for, except any that an order of spins or orbitals brings, so the crystal may be unstable against one.", "The values with spin–orbit coupling rest on a further run, with no atom moved. All the others leave it out. In our tests on six compounds, our DFT code and VASP differed by 0.01 eV per atom on average in the coupling's effect on the formation energy.", "The hull is built from a list of measured and predicted phases of these elements, in the same method. Most of those were relaxed by a learned potential and then loosely by DFT, which in a few left the potential's cell as it was.", "In our tests the cohesive energies of 22 transition metals missed by 0.4 eV per atom on average, and a compound carries its elements' errors in proportion.", "The states at the Fermi level are averaged over about 0.1 eV.", "Our list of phases has no other structure of this formula, so none was compared."], "structure": {"cell": {"a": 7.701}, "sites": [["Ba", "4a", 0, 0, 0], ["Sr", "4b", 0.5, 0.5, 0.5], ["Pd", "4c", 0.25, 0.25, 0.25], ["Au", "4d", 0.75, 0.75, 0.75]], "relaxed_in": "r²SCAN", "before_relaxation": {"source": "a calculated one from the Alexandria database", "space_group": "F-43m", "cell": {"a": 7.769}, "sites": [["Ba", "4a", 0, 0, 0], ["Sr", "4b", 0.5, 0.5, 0.5], ["Pd", "4c", 0.25, 0.25, 0.25], ["Au", "4d", 0.75, 0.75, 0.75]]}}, "values": {"formation_energy_eV_per_atom": -0.634, "energy_above_hull_meV_per_atom": 79, "cohesive_energy_eV_per_atom": 3.47, "band_gap_eV": 0.0, "states_at_fermi_level_per_eV_per_atom": 0.55, "unenhanced_sommerfeld_coefficient_mJ_per_K2_per_mol_of_atoms": 1.29, "density_g_per_cm3": 7.68, "volume_Å3_per_atom": 28.55, "magnetic_order": "none", "formation_energy_with_spin_orbit_eV_per_atom": -0.624, "band_gap_with_spin_orbit_eV": 0.0, "states_at_fermi_level_with_spin_orbit_per_eV_per_atom": 0.55, "dimensions_of_bonding": 3, "is_polar": false, "nearest_neighbours_Å": {"Ba–Au": 3.33, "Ba–Pd": 3.33, "Sr–Pd": 3.33}, "neighbours": {"Ba": "4 Pd at 3.33 Å, 4 Au at 3.33 Å and 6 Sr at 3.85 Å", "Sr": "4 Pd at 3.33 Å, 4 Au at 3.33 Å and 6 Ba at 3.85 Å", "Pd": "4 Ba at 3.33 Å and 4 Sr at 3.33 Å", "Au": "4 Ba at 3.33 Å and 4 Sr at 3.33 Å"}, "shortest_distances_of_other_pairs_Å": {"Pd–Au": 3.85}, "lowest_mixture_of_other_formulas": [{"formula": "Ba2PdAu", "space_group": "P2_1/m", "share_of_atoms": 0.5, "formation_energy_eV_per_atom": -0.693, "structure_is_from": "OQMD"}, {"formula": "Sr2PdAu", "space_group": "P2_1/m", "share_of_atoms": 0.5, "formation_energy_eV_per_atom": -0.735, "structure_is_from": "Alexandria"}], "energy_above_that_mixture_meV_per_atom": 79}, "notes_on_the_results": {"notes": ["The formation energy is relative to bcc Ba, fcc Sr (ferromagnetic in r²SCAN, unlike the real metal; the moments lower that metal by about 8 meV per Sr atom), fcc Pd (ferromagnetic in r²SCAN, unlike the real metal; the moments lower that metal by about 10 meV per Pd atom) and fcc Au.", "No lower state came from starting with parallel spins."]}, "run_times": {"relaxation_and_ground_state": ["The learned potential PET-MAD, first guess at the structure, which DFT may not use (4 atoms): 11 s on 4 vCPUs (Intel Xeon).", "Our DFT code, r²SCAN single point, 4 runs (4 atoms): from 6 s (7×7×7 k-mesh, light settings) to 9 s (7×7×7 k-mesh, spin-polarised, light settings) on 4 vCPUs, summing to 31 s.", "Our DFT code, r²SCAN relaxation, 2 runs (4 atoms, 4 steps): 10 s (7×7×7 k-mesh) and 23 s (12×12×12 k-mesh) on 4 vCPUs (Intel Xeon).", "Our DFT code, r²SCAN single point with band energies (4 atoms, 7×7×7 k-mesh, bands at 72 k-points): 14 s on 4 vCPUs (Intel Xeon).", "Our DFT code, r²SCAN single point with density of states (4 atoms, 11×11×11 k-mesh): 14 s on 4 vCPUs (AMD EPYC).", "Our DFT code, r²SCAN+SOC single point with density of states (4 atoms, 11×11×11 k-mesh): 13 s on 16 vCPUs (Intel Xeon).", "Together these used 10 vCPU-minutes."]}}